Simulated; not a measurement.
{"material": "AuCu on Cd₂SeTe(110)", "family": "metallic compounds on III–V and II–VI semiconductors", "design": {"semiconductor": "Cd2SeTe", "face": "(110)", "contact": "AuCu"}, "name": "AuCu on Cd₂SeTe(110)", "semiconductor": "Cd2SeTe", "semiconductor_face": "(110)", "contact": "AuCu", "contact_structure": "relaxed from COD 9004223", "contact_space_group": "P4/mmm", "spin": "none, so any magnetic order is left out", "terminating_element": null, "segregated_element": null, "method": "Periodic cells of alternating semiconductor and contact, each with two interfaces and its own orientation of the contact, which takes the strain. The learned potential PET-MAD chose each cell's endings and arrangement. Our DFT code then relaxed all but the semiconductor's middle in r²SCAN (PAW, 480 eV). A barrier joins r²SCAN's Fermi level to the bulk's HSE06 band edges through the electrostatic potential in that middle, with spin–orbit coupling in the valence edge. It and the interface energy are means of the cell's two interfaces. The interface energy is against the bulk semiconductor and the strained contact, whose strain energy is the learned potential's, at the chemical potentials given, which are in the middle of any range that is left free, and against the pure element for any added atoms. That with no reservoir has each cell at the potentials that favour it least, of those that the two crystals allow with the difference between the two mixed elements held as given. A relaxation has settled once its forces are under 0.12 eV/Å and the next step promises under 0.03 eV, or once they are under 0.35 eV/Å and two steps have gained under 0.03 eV.", "check_against_measurements": {"summary": "This method failed its comparison with measurements on such contacts. Against 47 published barriers of cleanly laid contacts on III–V crystals, nearly all pure metals and two on an antimony-covered face, it was 0.30 eV off (root mean square), and 0.19 eV too low on average. The difference between two contacts on one crystal was 0.22 eV off, which is worse than the 0.17 eV of predicting none, though the difference between two semiconductors under one metal did beat that. These compounds, the ordered alloys and interface energies are unchecked. So these values are this method's, and aren't known to be a real contact's.", "properties": {}}, "notes": ["every interface is clean and at 0 K; the search lets the outer 3 to 4 Å of each crystal mix, which for a reactive metal can take up most or all of the contact, as that may be only 11 Å thick", "the search is short and can miss the lowest arrangement, and the barriers have no image lowering or band bending", "the k-mesh is shifted to leave out the zone's centre, so states at a band's very edge aren't sampled; a negative barrier means that the Fermi level lies in the band, and its size is rough", "VASP supplied the band edges' small steps from the k-mesh to the true extrema, and the spin–orbit shift", "the two mixed elements' chemical potentials differ as the energies of formation of CdSe and CdTe do, or as nearly as the contact allows", "Cd₂SeTe is an ordered crystal, which stands for the alloy with equal parts", "a parent compound's calculated gap is 0.2 to 0.4 eV too narrow, so this crystal's is probably narrower than the real alloy's", "the comparison with measurements above has no II–VI crystal; in a separate one, electron barriers on ZnS, ZnTe and CdTe were nearly 0.4 eV too low"], "caution": "Some of these results are doubtful; see the notes after them.", "electron_barrier_eV": -0.01, "hole_barrier_eV": 1.11, "hse06_band_gap_eV": 1.1, "interface_energy_J_per_m2": 0.76, "interface_energy_with_no_reservoir_J_per_m2": 0.81, "values_are": "means over the cells", "cells_without_a_result": 0, "barrier_standard_error_eV": 0.07, "barrier_standard_error_is": "from the 0.14 eV by which such a contact's cells usually scatter", "chemical_potentials_against_the_elements_eV": {"Cd": -0.55, "Se": -0.95, "Te": -0.55, "Au": -0.06, "Cu": -0.06}, "cells": [{"contact_face": "(001)", "contact_strains_percent": [4.6, -2.0], "area_angstrom2": 85.4, "formula": "Au50Cd39Cu40Se18Te21", "electron_barrier_eV": 0.03, "hole_barrier_eV": 1.07, "interface_energy_J_per_m2": 0.72, "k_mesh": [4, 2, 1], "largest_force_eV_per_angstrom": 0.059, "relaxation_settled": true, "thickest_mixed_layer_angstrom": 0.0, "contact_atoms": 90, "contact_atoms_over_3.6_angstrom_from_the_semiconductors": 70, "structure_from_the_learned_potential": {"lattice_angstrom": [[0.0, 6.324, 0.0], [-13.502, 0.0, 0.0], [1.78, -1.28, 45.435]], "species": ["Cu", "Cu", "Cu", "Cu", "Cu", "Cu", "Cu", "Cu", "Cu", "Cu", "Au", "Au", "Au", "Au", "Au", "Au", "Au", "Au", "Au", "Au", "Cd", "Cd", "Te", "Te", "Te", "Cd", "Se", "Cd", "Cd", "Se", "Se", "Cd", "Te", "Te", "Te", "Cd", "Cd", "Cd", "Se", "Cd", "Se", "Cd", "Se", "Cd", "Cd", "Te", "Cd", "Te", "Cd", "Te", "Se", "Cd", "Se", "Cd", "Se", "Cd", "Cd", "Te", "Cd", "Te", "Cd", "Te", "Se", "Cd", "Se", "Cd", "Se", "Cd", "Cd", "Te", "Cd", "Te", "Cd", "Te", "Se", "Cd", "Se", "Cd", "Se", "Cd", "Cd", "Cd", "Cd", "Te", "Te", "Te", "Cd", "Se", "Se", "Cd", "Cd", "Se", "Cd", "Te", "Te", "Te", "Cd", "Cd", "Au", "Au", "Au", "Au", "Au", "Au", "Au", "Au", "Au", "Au", "Cu", "Cu", "Cu", "Cu", "Cu", "Cu", "Cu", "Cu", "Cu", "Cu", "Au", "Au", "Au", "Au", "Au", "Au", "Au", "Au", "Au", "Au", "Cu", "Cu", "Cu", "Cu", "Cu", "Cu", "Cu", "Cu", "Cu", "Cu", "Au", "Au", "Au", "Au", "Au", "Au", "Au", "Au", "Au", "Au", "Cu", "Cu", "Cu", "Cu", "Cu", "Cu", "Cu", "Cu", "Cu", "Cu", "Au", "Au", "Au", "Au", "Au", "Au", "Au", "Au", "Au", "Au"], "cartesian_positions_angstrom": [[-11.378, 4.95, -17.613], [-1.87, 6.334, -17.558], [-8.673, 6.3, -17.598], [-3.273, 2.579, -17.552], [-0.497, 3.731, -17.571], [-7.28, 3.748, -17.562], [-10.006, 2.498, -17.589], [-12.761, 1.299, -17.57], [-5.984, 1.291, -17.53], [-4.642, 4.978, -17.513], [-3.947, 0.634, -16.001], [-10.733, 0.51, -15.987], [-13.392, 5.645, -15.931], [-9.322, 4.395, -15.888], [-8.065, 1.885, -15.891], [-2.542, 4.446, -15.863], [-6.708, 5.618, -15.861], [-1.158, 1.95, -15.831], [-11.983, 3.191, -15.794], [-5.229, 3.195, -15.707], [-4.637, 5.45, -13.776], [-8.933, 6.239, -13.694], [-6.515, 1.643, -13.531], [-11.283, 1.764, -13.44], [-2.437, 1.392, -13.44], [0.006, 0.032, -13.171], [-8.972, 4.885, -11.335], [-2.287, 3.237, -11.29], [-6.83, 3.293, -11.24], [-4.532, 4.686, -11.241], [-0.018, 4.686, -11.142], [-11.169, 3.412, -11.133], [-6.758, 1.6, -9.009], [-11.249, 1.58, -9.008], [-2.249, 1.583, -9.003], [-4.502, 6.246, -9.023], [-8.988, 6.237, -8.983], [-0.013, 6.222, -8.934], [-9.003, 4.741, -6.76], [-11.246, 3.26, -6.743], [-4.509, 4.761, -6.77], [-6.745, 3.275, -6.739], [-0.003, 4.723, -6.728], [-2.274, 3.27, -6.743], [-9.002, 6.213, -4.5], [-11.252, 1.58, -4.5], [-4.501, 6.213, -4.5], [-6.751, 1.58, -4.5], [0.0, 6.213, -4.5], [-2.25, 1.58, -4.5], [-9.002, 4.744, -2.25], [-11.252, 3.273, -2.25], [-4.501, 4.744, -2.25], [-6.751, 3.273, -2.25], [0.0, 4.744, -2.25], [-2.25, 3.273, -2.25], [-9.002, 6.213, 0.0], [-11.252, 1.58, 0.0], [-4.501, 6.213, 0.0], [-6.751, 1.58, 0.0], [0.0, 6.213, 0.0], [-2.25, 1.58, 0.0], [-9.002, 4.744, 2.25], [-11.252, 3.273, 2.25], [-4.501, 4.744, 2.25], [-6.751, 3.273, 2.25], [0.0, 4.744, 2.25], [-2.25, 3.273, 2.25], [-9.002, 6.213, 4.5], [-11.252, 1.58, 4.5], [-4.501, 6.213, 4.5], [-6.751, 1.58, 4.5], [0.0, 6.213, 4.5], [-2.25, 1.58, 4.5], [-9.013, 4.721, 6.726], [-11.283, 3.266, 6.748], [-4.509, 4.737, 6.757], [-6.754, 3.259, 6.746], [-0.014, 4.76, 6.769], [-2.25, 3.272, 6.743], [-9.031, 6.218, 8.933], [-4.501, 6.237, 8.975], [-0.016, 6.245, 9.021], [-6.763, 1.577, 9.006], [-11.264, 1.581, 9.008], [-2.271, 1.598, 9.011], [-6.684, 3.411, 11.127], [-9.035, 4.68, 11.138], [-0.047, 4.679, 11.235], [-2.346, 3.291, 11.242], [-11.302, 3.234, 11.298], [-4.487, 4.88, 11.325], [-9.014, 0.034, 13.161], [-6.8, 1.76, 13.434], [-11.462, 1.379, 13.437], [-2.037, 1.629, 13.528], [-4.462, 6.228, 13.688], [-0.164, 5.43, 13.772], [-0.752, 3.184, 15.702], [-7.514, 3.182, 15.786], [-10.185, 1.94, 15.828], [-2.237, 5.604, 15.85], [-11.569, 4.432, 15.858], [-3.592, 1.878, 15.873], [-4.853, 4.386, 15.876], [-8.922, 5.636, 15.921], [-6.264, 0.5, 15.978], [-12.973, 0.622, 15.991], [-0.167, 4.968, 17.502], [-1.511, 1.277, 17.517], [-8.284, 1.29, 17.565], [-2.811, 3.736, 17.55], [-5.53, 2.489, 17.578], [-9.52, 3.72, 17.568], [-12.297, 2.562, 17.548], [-10.895, 6.322, 17.555], [-4.197, 6.294, 17.582], [-6.906, 4.94, 17.603], [-12.972, 0.591, 19.222], [-11.599, 4.409, 19.276], [-10.282, 1.87, 19.288], [-2.156, 5.664, 19.257], [-0.803, 3.132, 19.283], [-6.236, 0.576, 19.271], [-4.848, 4.388, 19.312], [-3.496, 1.867, 19.277], [-8.92, 5.657, 19.297], [-7.545, 3.111, 19.337], [-0.134, 5.037, 20.982], [-12.296, 2.483, 20.982], [-10.959, 6.297, 21.0], [-2.818, 3.765, 20.996], [-1.474, 1.228, 20.989], [-6.886, 5.027, 21.018], [-5.517, 2.47, 21.005], [-4.182, 6.306, 20.993], [-9.591, 3.751, 21.006], [-8.245, 1.22, 21.018], [-12.969, 0.598, 22.71], [-11.625, 4.382, 22.704], [-10.264, 1.856, 22.717], [-2.157, 5.662, 22.707], [-0.807, 3.13, 22.712], [-6.199, 0.595, 22.723], [-4.85, 4.393, 22.707], [-3.493, 1.87, 22.721], [-8.919, 5.645, 22.71], [-7.552, 3.12, 22.726], [-0.152, 5.037, 24.428], [-12.292, 2.489, 24.426], [-10.956, 6.272, 24.413], [-2.824, 3.78, 24.441], [-1.486, 1.224, 24.441], [-6.882, 5.031, 24.433], [-5.513, 2.5, 24.427], [-4.167, 6.284, 24.43], [-9.591, 3.757, 24.417], [-8.222, 1.196, 24.425], [-12.983, 0.604, 26.147], [-11.619, 4.387, 26.136], [-10.247, 1.839, 26.095], [-2.165, 5.654, 26.205], [-0.795, 3.146, 26.151], [-6.189, 0.597, 26.147], [-4.849, 4.397, 26.164], [-3.497, 1.867, 26.137], [-8.934, 5.63, 26.155], [-7.543, 3.115, 26.112]]}, "structure_relaxed_in_r2scan": {"lattice_angstrom": [[0.0, 6.324, 0.0], [-13.502, 0.0, 0.0], [1.792, -1.253, 45.452]], "species": ["Cu", "Cu", "Cu", "Cu", "Cu", "Cu", "Cu", "Cu", "Cu", "Cu", "Au", "Au", "Au", "Au", "Au", "Au", "Au", "Au", "Au", "Au", "Cd", "Cd", "Te", "Te", "Te", "Cd", "Se", "Cd", "Cd", "Se", "Se", "Cd", "Te", "Te", "Te", "Cd", "Cd", "Cd", "Se", "Cd", "Se", "Cd", "Se", "Cd", "Cd", "Te", "Cd", "Te", "Cd", "Te", "Se", "Cd", "Se", "Cd", "Se", "Cd", "Cd", "Te", "Cd", "Te", "Cd", "Te", "Se", "Cd", "Se", "Cd", "Se", "Cd", "Cd", "Te", "Cd", "Te", "Cd", "Te", "Se", "Cd", "Se", "Cd", "Se", "Cd", "Cd", "Cd", "Cd", "Te", "Te", "Te", "Cd", "Se", "Se", "Cd", "Cd", "Se", "Cd", "Te", "Te", "Te", "Cd", "Cd", "Au", "Au", "Au", "Au", "Au", "Au", "Au", "Au", "Au", "Au", "Cu", "Cu", "Cu", "Cu", "Cu", "Cu", "Cu", "Cu", "Cu", "Cu", "Au", "Au", "Au", "Au", "Au", "Au", "Au", "Au", "Au", "Au", "Cu", "Cu", "Cu", "Cu", "Cu", "Cu", "Cu", "Cu", "Cu", "Cu", "Au", "Au", "Au", "Au", "Au", "Au", "Au", "Au", "Au", "Au", "Cu", "Cu", "Cu", "Cu", "Cu", "Cu", "Cu", "Cu", "Cu", "Cu", "Au", "Au", "Au", "Au", "Au", "Au", "Au", "Au", "Au", "Au"], "cartesian_positions_angstrom": [[-11.393, 4.912, -17.61], [-1.846, 6.328, -17.566], [-8.669, 6.297, -17.583], [-3.272, 2.567, -17.565], [-0.497, 3.707, -17.569], [-7.294, 3.718, -17.562], [-10.019, 2.483, -17.583], [-12.773, 1.285, -17.561], [-5.998, 1.297, -17.528], [-4.653, 4.948, -17.506], [-3.937, 0.622, -16.026], [-10.751, 0.486, -15.986], [-13.393, 5.618, -15.911], [-9.322, 4.38, -15.871], [-8.079, 1.879, -15.862], [-2.55, 4.438, -15.864], [-6.701, 5.615, -15.867], [-1.165, 1.928, -15.808], [-11.987, 3.158, -15.767], [-5.241, 3.171, -15.69], [-4.609, 5.408, -13.809], [-8.916, 6.257, -13.74], [-6.494, 1.656, -13.508], [-11.276, 1.74, -13.392], [-2.443, 1.381, -13.403], [0.001, 0.028, -13.186], [-8.963, 4.918, -11.334], [-2.28, 3.255, -11.304], [-6.837, 3.317, -11.257], [-4.527, 4.701, -11.234], [-0.011, 4.693, -11.131], [-11.152, 3.436, -11.148], [-6.754, 1.617, -9.009], [-11.25, 1.6, -9.001], [-2.251, 1.6, -8.998], [-4.501, 6.25, -9.034], [-8.989, 6.253, -8.987], [-0.016, 6.234, -8.944], [-9.0, 4.75, -6.758], [-11.246, 3.275, -6.748], [-4.507, 4.771, -6.768], [-6.743, 3.286, -6.748], [-0.001, 4.734, -6.725], [-2.271, 3.284, -6.75], [-9.002, 6.213, -4.5], [-11.252, 1.58, -4.5], [-4.501, 6.213, -4.5], [-6.751, 1.58, -4.5], [0.0, 6.213, -4.5], [-2.25, 1.58, -4.5], [-9.002, 4.744, -2.25], [-11.252, 3.273, -2.25], [-4.501, 4.744, -2.25], [-6.751, 3.273, -2.25], [0.0, 4.744, -2.25], [-2.25, 3.273, -2.25], [-9.002, 6.213, 0.0], [-11.252, 1.58, 0.0], [-4.501, 6.213, 0.0], [-6.751, 1.58, 0.0], [0.0, 6.213, 0.0], [-2.25, 1.58, 0.0], [-9.002, 4.744, 2.25], [-11.252, 3.273, 2.25], [-4.501, 4.744, 2.25], [-6.751, 3.273, 2.25], [0.0, 4.744, 2.25], [-2.25, 3.273, 2.25], [-9.002, 6.213, 4.5], [-11.252, 1.58, 4.5], [-4.501, 6.213, 4.5], [-6.751, 1.58, 4.5], [0.0, 6.213, 4.5], [-2.25, 1.58, 4.5], [-9.012, 4.73, 6.723], [-11.281, 3.28, 6.752], [-4.508, 4.743, 6.752], [-6.754, 3.272, 6.75], [-0.014, 4.767, 6.766], [-2.249, 3.283, 6.749], [-9.034, 6.226, 8.943], [-4.504, 6.245, 8.978], [-0.016, 6.242, 9.033], [-6.766, 1.591, 9.0], [-11.269, 1.592, 9.0], [-2.269, 1.607, 9.004], [-6.671, 3.423, 11.149], [-9.036, 4.672, 11.123], [-0.048, 4.687, 11.228], [-2.362, 3.308, 11.251], [-11.306, 3.241, 11.308], [-4.488, 4.906, 11.319], [-9.039, 0.011, 13.168], [-6.818, 1.715, 13.388], [-11.487, 1.344, 13.395], [-2.038, 1.64, 13.498], [-4.446, 6.235, 13.727], [-0.181, 5.405, 13.795], [-0.757, 3.163, 15.682], [-7.519, 3.165, 15.745], [-10.19, 1.928, 15.785], [-2.229, 5.603, 15.846], [-11.565, 4.433, 15.863], [-3.604, 1.881, 15.859], [-4.851, 4.386, 15.852], [-8.912, 5.627, 15.906], [-6.266, 0.502, 15.981], [-12.952, 0.616, 16.002], [-0.175, 4.949, 17.488], [-1.512, 1.295, 17.508], [-8.294, 1.304, 17.555], [-2.818, 3.723, 17.548], [-5.545, 2.508, 17.568], [-9.515, 3.704, 17.553], [-12.292, 2.565, 17.549], [-10.866, 6.336, 17.557], [-4.186, 6.291, 17.569], [-6.908, 4.909, 17.594], [-12.971, 0.584, 19.192], [-11.589, 4.414, 19.276], [-10.285, 1.873, 19.295], [-2.16, 5.666, 19.242], [-0.806, 3.134, 19.278], [-6.239, 0.58, 19.248], [-4.847, 4.396, 19.323], [-3.499, 1.86, 19.268], [-8.908, 5.657, 19.298], [-7.534, 3.107, 19.355], [-0.135, 5.043, 20.968], [-12.309, 2.477, 20.981], [-10.956, 6.304, 21.001], [-2.821, 3.766, 20.995], [-1.464, 1.228, 20.985], [-6.875, 5.04, 21.029], [-5.507, 2.468, 21.011], [-4.181, 6.312, 20.997], [-9.583, 3.757, 21.0], [-8.234, 1.216, 21.03], [-12.97, 0.6, 22.724], [-11.624, 4.386, 22.683], [-10.263, 1.861, 22.715], [-2.153, 5.667, 22.699], [-0.81, 3.131, 22.716], [-6.188, 0.599, 22.745], [-4.844, 4.401, 22.722], [-3.488, 1.878, 22.725], [-8.912, 5.65, 22.721], [-7.544, 3.124, 22.722], [-0.151, 5.038, 24.426], [-12.287, 2.502, 24.426], [-10.945, 6.27, 24.411], [-2.816, 3.8, 24.46], [-1.492, 1.225, 24.449], [-6.883, 5.034, 24.452], [-5.508, 2.512, 24.438], [-4.145, 6.286, 24.444], [-9.59, 3.762, 24.415], [-8.218, 1.201, 24.428], [-12.975, 0.615, 26.142], [-11.613, 4.392, 26.131], [-10.234, 1.834, 26.1], [-2.156, 5.661, 26.24], [-0.783, 3.156, 26.162], [-6.187, 0.605, 26.156], [-4.85, 4.407, 26.191], [-3.495, 1.883, 26.155], [-8.938, 5.633, 26.18], [-7.544, 3.126, 26.123]]}}, {"contact_face": "(100)", "contact_strains_percent": [3.2, -0.4], "area_angstrom2": 113.9, "formula": "Au57Cd52Cu44Se24Te28", "electron_barrier_eV": -0.02, "hole_barrier_eV": 1.11, "interface_energy_J_per_m2": 0.76, "k_mesh": [4, 2, 1], "largest_force_eV_per_angstrom": 0.06, "relaxation_settled": true, "thickest_mixed_layer_angstrom": 0.0, "contact_atoms": 101, "contact_atoms_over_3.6_angstrom_from_the_semiconductors": 68, "structure_from_the_learned_potential": {"lattice_angstrom": [[4.501, 6.324, 0.0], [-13.502, 6.324, 0.0], [-1.734, 1.735, 42.808]], "species": ["Au", "Au", "Au", "Au", "Au", "Au", "Au", "Au", "Au", "Au", "Au", "Cu", "Cu", "Cu", "Cu", "Cu", "Cu", "Cu", "Cu", "Cu", "Cu", "Cu", "Au", "Au", "Au", "Au", "Au", "Au", "Au", "Au", "Au", "Au", "Au", "Au", "Te", "Cd", "Cd", "Cd", "Te", "Te", "Te", "Cd", "Cd", "Se", "Cd", "Se", "Se", "Cd", "Cd", "Se", "Te", "Te", "Cd", "Cd", "Te", "Cd", "Te", "Cd", "Se", "Cd", "Se", "Cd", "Se", "Cd", "Se", "Cd", "Cd", "Te", "Cd", "Te", "Cd", "Te", "Cd", "Te", "Se", "Cd", "Se", "Cd", "Se", "Cd", "Se", "Cd", "Cd", "Te", "Cd", "Te", "Cd", "Te", "Cd", "Te", "Se", "Cd", "Se", "Cd", "Se", "Cd", "Se", "Cd", "Cd", "Te", "Cd", "Te", "Cd", "Te", "Cd", "Te", "Se", "Cd", "Se", "Cd", "Se", "Cd", "Se", "Cd", "Cd", "Cd", "Te", "Cd", "Te", "Cd", "Te", "Te", "Se", "Cd", "Cd", "Cd", "Se", "Se", "Cd", "Se", "Te", "Cd", "Te", "Cd", "Te", "Cd", "Te", "Cd", "Au", "Au", "Au", "Au", "Au", "Au", "Au", "Au", "Au", "Au", "Au", "Au", "Cu", "Cu", "Cu", "Cu", "Cu", "Cu", "Cu", "Cu", "Cu", "Cu", "Cu", "Au", "Au", "Au", "Au", "Au", "Au", "Au", "Au", "Au", "Au", "Au", "Cu", "Cu", "Cu", "Cu", "Cu", "Cu", "Cu", "Cu", "Cu", "Cu", "Cu", "Au", "Au", "Au", "Au", "Au", "Au", "Au", "Au", "Au", "Au", "Au", "Cu", "Cu", "Cu", "Cu", "Cu", "Cu", "Cu", "Cu", "Cu", "Cu", "Cu"], "cartesian_positions_angstrom": [[-2.573, 7.813, -18.628], [-6.279, 4.977, -18.64], [-9.136, 5.547, -18.626], [-0.512, 3.77, -18.585], [-5.453, 8.402, -18.6], [-3.373, 4.382, -18.607], [0.314, 7.257, -18.592], [-11.998, 6.12, -18.571], [-8.338, 9.006, -18.551], [3.148, 6.659, -18.537], [2.332, 3.224, -18.498], [-1.518, 5.788, -17.232], [-6.481, 10.438, -17.216], [-3.568, 9.831, -17.239], [-4.424, 6.369, -17.218], [-5.236, 2.988, -17.242], [-7.316, 6.996, -17.203], [-2.376, 2.369, -17.177], [0.482, 1.778, -17.128], [1.277, 5.196, -17.082], [-10.113, 7.544, -17.115], [-9.345, 10.996, -17.053], [-2.55, 7.772, -15.886], [-9.097, 5.443, -15.822], [-5.404, 8.442, -15.805], [-6.2, 5.058, -15.775], [0.22, 7.271, -15.756], [-0.541, 3.82, -15.739], [-11.956, 6.081, -15.727], [-3.459, 4.435, -15.731], [-8.242, 9.036, -15.678], [3.084, 6.599, -15.642], [2.367, 3.246, -15.56], [-3.398, 9.922, -14.154], [-2.31, 2.473, -14.057], [-9.172, 11.112, -13.929], [0.944, 5.294, -13.921], [-4.566, 6.058, -13.664], [-11.364, 7.733, -13.511], [-6.798, 8.051, -13.418], [-2.106, 7.593, -13.225], [-8.972, 6.156, -13.197], [-2.222, 3.489, -11.346], [0.145, 4.789, -11.376], [-6.803, 3.384, -11.287], [-4.556, 4.811, -11.256], [-9.119, 10.957, -11.27], [2.181, 3.072, -11.148], [-6.788, 9.672, -11.101], [-9.054, 4.775, -10.962], [-2.235, 1.688, -9.162], [-2.234, 7.909, -9.073], [0.05, 6.274, -9.09], [4.403, 6.201, -9.036], [-6.733, 7.898, -8.939], [-4.472, 6.215, -8.966], [-11.306, 7.811, -8.89], [-8.979, 6.264, -8.748], [-8.982, 4.662, -6.654], [-6.79, 9.613, -6.717], [-4.482, 4.722, -6.746], [-6.702, 3.21, -6.778], [-9.051, 11.072, -6.775], [2.191, 3.298, -6.718], [-0.012, 4.8, -6.814], [-2.224, 3.248, -6.78], [-9.002, 6.213, -4.5], [-6.751, 7.905, -4.5], [-4.501, 6.213, -4.5], [-2.25, 7.905, -4.5], [-9.002, 12.537, -4.5], [-11.252, 7.905, -4.5], [0.0, 6.213, -4.5], [-2.25, 1.58, -4.5], [-9.002, 4.744, -2.25], [-6.751, 9.598, -2.25], [-4.501, 4.744, -2.25], [-6.751, 3.273, -2.25], [-9.002, 11.068, -2.25], [2.25, 3.273, -2.25], [0.0, 4.744, -2.25], [-2.25, 3.273, -2.25], [-9.002, 6.213, 0.0], [-6.751, 7.905, 0.0], [-4.501, 6.213, 0.0], [-2.25, 7.905, 0.0], [-9.002, 12.537, 0.0], [-11.252, 7.905, 0.0], [0.0, 6.213, 0.0], [-2.25, 1.58, 0.0], [-9.002, 4.744, 2.25], [-6.751, 9.598, 2.25], [-4.501, 4.744, 2.25], [-6.751, 3.273, 2.25], [-9.002, 11.068, 2.25], [2.25, 3.273, 2.25], [0.0, 4.744, 2.25], [-2.25, 3.273, 2.25], [-9.002, 6.213, 4.5], [-6.751, 7.905, 4.5], [-4.501, 6.213, 4.5], [-2.25, 7.905, 4.5], [-9.002, 12.537, 4.5], [-11.252, 7.905, 4.5], [0.0, 6.213, 4.5], [-2.25, 1.58, 4.5], [-9.03, 4.761, 6.776], [-6.733, 9.556, 6.766], [-4.514, 4.737, 6.771], [-6.783, 3.283, 6.733], [-8.958, 11.068, 6.759], [2.29, 3.266, 6.75], [0.005, 4.704, 6.702], [-2.265, 3.277, 6.724], [-0.062, 6.25, 8.861], [-13.425, 6.306, 8.932], [-2.256, 1.524, 8.922], [-9.043, 6.228, 9.023], [-6.733, 7.817, 9.007], [-4.454, 6.167, 9.044], [-2.288, 7.936, 9.0], [-11.207, 8.018, 9.102], [-0.108, 4.802, 11.099], [-2.233, 3.193, 11.16], [2.3, 3.607, 11.167], [-6.744, 9.527, 11.186], [-8.841, 11.186, 11.221], [-9.028, 4.732, 11.268], [-6.742, 3.266, 11.274], [-4.474, 4.661, 11.339], [-2.187, 1.263, 13.275], [-0.286, 6.225, 13.369], [-2.58, 7.912, 13.516], [-8.602, 12.067, 13.746], [-6.496, 8.151, 13.736], [-9.534, 5.384, 13.782], [1.758, 2.907, 13.919], [-4.137, 4.256, 13.978], [-9.114, 8.587, 14.144], [-7.082, 10.316, 15.538], [-11.057, 6.944, 15.561], [-2.211, 5.517, 15.628], [-4.207, 9.691, 15.695], [-5.92, 2.762, 15.679], [-3.089, 2.184, 15.682], [-0.365, 1.391, 15.707], [0.549, 4.951, 15.694], [-7.92, 6.49, 15.732], [-5.072, 6.156, 15.73], [-10.092, 10.808, 15.752], [-6.145, 8.188, 17.052], [-9.017, 8.675, 17.049], [1.59, 2.878, 17.078], [-0.402, 6.95, 17.093], [-3.25, 7.577, 17.102], [-4.118, 4.157, 17.103], [-9.806, 5.251, 17.139], [-1.242, 3.552, 17.129], [-8.268, 12.082, 17.154], [2.356, 6.405, 17.196], [-6.906, 4.671, 17.235], [-10.861, 7.26, 18.482], [-7.187, 10.107, 18.5], [-3.098, 2.135, 18.512], [-2.259, 5.567, 18.54], [-1.421, 8.951, 18.532], [-0.233, 1.525, 18.531], [-4.31, 9.532, 18.547], [-7.976, 6.736, 18.54], [0.592, 4.922, 18.557], [-10.077, 10.655, 18.556], [-5.105, 6.196, 18.564], [-1.254, 3.528, 19.966], [2.416, 6.407, 19.946], [1.604, 2.928, 19.971], [-4.107, 4.132, 19.958], [-0.393, 6.959, 19.972], [-6.947, 4.677, 19.945], [-3.25, 7.56, 19.993], [-9.844, 5.246, 19.922], [-6.162, 8.155, 19.992], [-8.217, 12.14, 19.924], [-9.034, 8.703, 19.966], [0.599, 4.958, 21.418], [-0.234, 1.497, 21.375], [-10.06, 10.732, 21.394], [-2.246, 5.528, 21.391], [-3.08, 2.095, 21.377], [-5.119, 6.119, 21.383], [-1.419, 8.99, 21.379], [-8.004, 6.683, 21.354], [-4.298, 9.579, 21.374], [-10.874, 7.252, 21.349], [-7.191, 10.165, 21.372], [-1.234, 3.509, 22.811], [2.417, 6.411, 22.823], [1.601, 2.958, 22.804], [-4.082, 4.093, 22.808], [-0.404, 6.968, 22.827], [-6.958, 4.683, 22.786], [-3.254, 7.544, 22.784], [-9.847, 5.256, 22.772], [-6.161, 8.133, 22.763], [-8.223, 12.156, 22.802], [-9.04, 8.727, 22.776]]}, "structure_relaxed_in_r2scan": {"lattice_angstrom": [[4.501, 6.324, 0.0], [-13.502, 6.324, 0.0], [-1.755, 1.736, 42.735]], "species": ["Au", "Au", "Au", "Au", "Au", "Au", "Au", "Au", "Au", "Au", "Au", "Cu", "Cu", "Cu", "Cu", "Cu", "Cu", "Cu", "Cu", "Cu", "Cu", "Cu", "Au", "Au", "Au", "Au", "Au", "Au", "Au", "Au", "Au", "Au", "Au", "Au", "Te", "Cd", "Cd", "Cd", "Te", "Te", "Te", "Cd", "Cd", "Se", "Cd", "Se", "Se", "Cd", "Cd", "Se", "Te", "Te", "Cd", "Cd", "Te", "Cd", "Te", "Cd", "Se", "Cd", "Se", "Cd", "Se", "Cd", "Se", "Cd", "Cd", "Te", "Cd", "Te", "Cd", "Te", "Cd", "Te", "Se", "Cd", "Se", "Cd", "Se", "Cd", "Se", "Cd", "Cd", "Te", "Cd", "Te", "Cd", "Te", "Cd", "Te", "Se", "Cd", "Se", "Cd", "Se", "Cd", "Se", "Cd", "Cd", "Te", "Cd", "Te", "Cd", "Te", "Cd", "Te", "Se", "Cd", "Se", "Cd", "Se", "Cd", "Se", "Cd", "Cd", "Cd", "Te", "Cd", "Te", "Cd", "Te", "Te", "Se", "Cd", "Cd", "Cd", "Se", "Se", "Cd", "Se", "Te", "Cd", "Te", "Cd", "Te", "Cd", "Te", "Cd", "Au", "Au", "Au", "Au", "Au", "Au", "Au", "Au", "Au", "Au", "Au", "Au", "Cu", "Cu", "Cu", "Cu", "Cu", "Cu", "Cu", "Cu", "Cu", "Cu", "Cu", "Au", "Au", "Au", "Au", "Au", "Au", "Au", "Au", "Au", "Au", "Au", "Cu", "Cu", "Cu", "Cu", "Cu", "Cu", "Cu", "Cu", "Cu", "Cu", "Cu", "Au", "Au", "Au", "Au", "Au", "Au", "Au", "Au", "Au", "Au", "Au", "Cu", "Cu", "Cu", "Cu", "Cu", "Cu", "Cu", "Cu", "Cu", "Cu", "Cu"], "cartesian_positions_angstrom": [[-2.554, 7.781, -18.624], [-6.262, 4.975, -18.609], [-9.116, 5.544, -18.603], [-0.502, 3.773, -18.561], [-5.448, 8.386, -18.576], [-3.359, 4.39, -18.582], [0.325, 7.226, -18.571], [-11.982, 6.118, -18.556], [-8.338, 8.999, -18.53], [3.157, 6.634, -18.519], [2.335, 3.21, -18.471], [-1.502, 5.777, -17.192], [-6.476, 10.42, -17.219], [-3.53, 9.811, -17.271], [-4.424, 6.364, -17.182], [-5.222, 2.965, -17.255], [-7.303, 6.987, -17.186], [-2.374, 2.362, -17.213], [0.487, 1.764, -17.119], [1.279, 5.177, -17.047], [-10.096, 7.528, -17.093], [-9.346, 10.985, -17.035], [-2.532, 7.786, -15.896], [-9.091, 5.392, -15.836], [-5.364, 8.455, -15.799], [-6.196, 5.017, -15.759], [0.227, 7.288, -15.759], [-0.559, 3.765, -15.733], [-11.922, 6.071, -15.738], [-3.45, 4.418, -15.725], [-8.235, 9.02, -15.69], [3.104, 6.623, -15.658], [2.359, 3.205, -15.553], [-3.412, 9.926, -14.116], [-2.343, 2.456, -14.039], [-9.172, 11.09, -13.967], [0.947, 5.259, -13.964], [-4.581, 6.043, -13.698], [-11.393, 7.704, -13.48], [-6.822, 8.06, -13.428], [-2.146, 7.612, -13.226], [-8.983, 6.134, -13.219], [-2.234, 3.5, -11.351], [0.13, 4.805, -11.37], [-6.838, 3.414, -11.309], [-4.57, 4.814, -11.232], [-9.134, 10.988, -11.265], [2.181, 3.101, -11.164], [-6.805, 9.703, -11.133], [-9.078, 4.802, -10.915], [-2.237, 1.69, -9.152], [-2.24, 7.922, -9.077], [0.042, 6.274, -9.097], [4.409, 6.2, -9.043], [-6.739, 7.918, -8.951], [-4.481, 6.22, -8.973], [-11.31, 7.83, -8.89], [-8.984, 6.28, -8.729], [-8.981, 4.666, -6.639], [-6.791, 9.623, -6.733], [-4.483, 4.732, -6.736], [-6.701, 3.222, -6.789], [-9.051, 11.078, -6.763], [2.188, 3.311, -6.728], [-0.017, 4.809, -6.804], [-2.228, 3.26, -6.79], [-9.002, 6.213, -4.5], [-6.751, 7.905, -4.5], [-4.501, 6.213, -4.5], [-2.25, 7.905, -4.5], [-9.002, 12.537, -4.5], [-11.252, 7.905, -4.5], [0.0, 6.213, -4.5], [-2.25, 1.58, -4.5], [-9.002, 4.744, -2.25], [-6.751, 9.598, -2.25], [-4.501, 4.744, -2.25], [-6.751, 3.273, -2.25], [-9.002, 11.068, -2.25], [2.25, 3.273, -2.25], [0.0, 4.744, -2.25], [-2.25, 3.273, -2.25], [-9.002, 6.213, 0.0], [-6.751, 7.905, 0.0], [-4.501, 6.213, 0.0], [-2.25, 7.905, 0.0], [-9.002, 12.537, 0.0], [-11.252, 7.905, 0.0], [0.0, 6.213, 0.0], [-2.25, 1.58, 0.0], [-9.002, 4.744, 2.25], [-6.751, 9.598, 2.25], [-4.501, 4.744, 2.25], [-6.751, 3.273, 2.25], [-9.002, 11.068, 2.25], [2.25, 3.273, 2.25], [0.0, 4.744, 2.25], [-2.25, 3.273, 2.25], [-9.002, 6.213, 4.5], [-6.751, 7.905, 4.5], [-4.501, 6.213, 4.5], [-2.25, 7.905, 4.5], [-9.002, 12.537, 4.5], [-11.252, 7.905, 4.5], [0.0, 6.213, 4.5], [-2.25, 1.58, 4.5], [-9.028, 4.774, 6.77], [-6.732, 9.572, 6.774], [-4.512, 4.744, 6.755], [-6.784, 3.294, 6.745], [-8.957, 11.08, 6.753], [2.29, 3.282, 6.759], [0.004, 4.715, 6.696], [-2.264, 3.286, 6.735], [-0.069, 6.258, 8.871], [-13.423, 6.314, 8.941], [-2.257, 1.536, 8.926], [-9.046, 6.241, 9.032], [-6.733, 7.835, 9.004], [-4.45, 6.177, 9.036], [-2.287, 7.962, 9.009], [-11.208, 8.045, 9.107], [-0.115, 4.824, 11.097], [-2.242, 3.212, 11.181], [2.307, 3.645, 11.188], [-6.729, 9.554, 11.202], [-8.831, 11.217, 11.214], [-9.03, 4.773, 11.267], [-6.731, 3.33, 11.288], [-4.462, 4.713, 11.317], [-2.196, 1.284, 13.281], [-0.321, 6.203, 13.434], [-2.578, 7.975, 13.512], [-8.607, 12.056, 13.788], [-6.498, 8.17, 13.72], [-9.515, 5.394, 13.831], [1.81, 2.938, 13.923], [-4.148, 4.24, 13.985], [-9.116, 8.472, 14.191], [-7.068, 10.304, 15.558], [-11.105, 6.949, 15.594], [-2.222, 5.5, 15.64], [-4.208, 9.676, 15.712], [-5.919, 2.766, 15.703], [-3.099, 2.18, 15.711], [-0.395, 1.345, 15.742], [0.527, 4.92, 15.719], [-7.862, 6.482, 15.77], [-5.044, 6.145, 15.758], [-10.096, 10.747, 15.78], [-6.14, 8.184, 17.065], [-8.998, 8.651, 17.062], [1.579, 2.864, 17.111], [-0.411, 6.951, 17.089], [-3.239, 7.579, 17.113], [-4.111, 4.146, 17.132], [-9.796, 5.259, 17.15], [-1.242, 3.521, 17.149], [-8.277, 12.057, 17.174], [2.33, 6.381, 17.209], [-6.9, 4.659, 17.273], [-10.849, 7.255, 18.484], [-7.198, 10.094, 18.506], [-3.099, 2.118, 18.523], [-2.26, 5.563, 18.54], [-1.422, 8.936, 18.544], [-0.235, 1.507, 18.538], [-4.316, 9.533, 18.548], [-7.961, 6.741, 18.555], [0.582, 4.912, 18.563], [-10.085, 10.644, 18.564], [-5.098, 6.192, 18.562], [-1.259, 3.514, 19.94], [2.412, 6.398, 19.934], [1.594, 2.92, 19.956], [-4.114, 4.129, 19.944], [-0.391, 6.95, 19.964], [-6.941, 4.668, 19.927], [-3.251, 7.55, 19.981], [-9.84, 5.243, 19.903], [-6.156, 8.15, 19.982], [-8.216, 12.138, 19.912], [-9.042, 8.696, 19.974], [0.599, 4.951, 21.396], [-0.244, 1.484, 21.355], [-10.064, 10.722, 21.377], [-2.242, 5.511, 21.373], [-3.087, 2.097, 21.358], [-5.127, 6.116, 21.357], [-1.419, 8.99, 21.361], [-8.013, 6.673, 21.332], [-4.297, 9.572, 21.343], [-10.889, 7.246, 21.328], [-7.187, 10.162, 21.347], [-1.242, 3.506, 22.781], [2.403, 6.403, 22.788], [1.595, 2.952, 22.77], [-4.088, 4.087, 22.772], [-0.408, 6.958, 22.791], [-6.956, 4.681, 22.764], [-3.252, 7.528, 22.732], [-9.858, 5.247, 22.746], [-6.168, 8.13, 22.736], [-8.227, 12.142, 22.784], [-9.036, 8.72, 22.748]]}}, {"contact_face": "(100)", "contact_strains_percent": [-0.8, -5.0], "area_angstrom2": 113.9, "formula": "Au61Cd52Cu48Se24Te28", "electron_barrier_eV": 0.09, "hole_barrier_eV": 1.01, "interface_energy_J_per_m2": 0.76, "k_mesh": [4, 2, 1], "largest_force_eV_per_angstrom": 0.042, "relaxation_settled": true, "thickest_mixed_layer_angstrom": 0.0, "contact_atoms": 109, "contact_atoms_over_3.6_angstrom_from_the_semiconductors": 81, "structure_from_the_learned_potential": {"lattice_angstrom": [[-9.002, 0.0, 0.0], [-4.501, -12.648, 0.0], [2.194, 0.234, 43.852]], "species": ["Au", "Au", "Au", "Au", "Au", "Au", "Au", "Au", "Au", "Au", "Au", "Au", "Cu", "Cu", "Cu", "Cu", "Cu", "Cu", "Cu", "Cu", "Cu", "Cu", "Cu", "Cu", "Au", "Au", "Au", "Au", "Au", "Au", "Au", "Au", "Au", "Au", "Au", "Au", "Cd", "Te", "Cd", "Te", "Te", "Cd", "Te", "Cd", "Cd", "Se", "Cd", "Se", "Se", "Cd", "Cd", "Se", "Te", "Te", "Te", "Te", "Cd", "Cd", "Cd", "Cd", "Se", "Cd", "Se", "Cd", "Se", "Cd", "Se", "Cd", "Cd", "Te", "Cd", "Te", "Cd", "Te", "Cd", "Te", "Se", "Cd", "Se", "Cd", "Se", "Cd", "Se", "Cd", "Cd", "Te", "Cd", "Te", "Cd", "Te", "Cd", "Te", "Se", "Cd", "Se", "Cd", "Se", "Cd", "Se", "Cd", "Cd", "Te", "Cd", "Te", "Cd", "Te", "Cd", "Te", "Se", "Cd", "Se", "Cd", "Se", "Cd", "Se", "Cd", "Cd", "Te", "Cd", "Cd", "Cd", "Te", "Te", "Te", "Se", "Cd", "Cd", "Se", "Se", "Cd", "Se", "Cd", "Cd", "Te", "Te", "Te", "Cd", "Te", "Cd", "Cd", "Au", "Au", "Au", "Au", "Au", "Au", "Au", "Au", "Au", "Au", "Au", "Au", "Au", "Cu", "Cu", "Cu", "Cu", "Cu", "Cu", "Cu", "Cu", "Cu", "Cu", "Cu", "Cu", "Au", "Au", "Au", "Au", "Au", "Au", "Au", "Au", "Au", "Au", "Au", "Au", "Cu", "Cu", "Cu", "Cu", "Cu", "Cu", "Cu", "Cu", "Cu", "Cu", "Cu", "Cu", "Au", "Au", "Au", "Au", "Au", "Au", "Au", "Au", "Au", "Au", "Au", "Au", "Cu", "Cu", "Cu", "Cu", "Cu", "Cu", "Cu", "Cu", "Cu", "Cu", "Cu", "Cu"], "cartesian_positions_angstrom": [[-8.374, -2.089, -18.924], [-9.086, -12.592, -18.907], [-7.949, -9.381, -18.884], [-1.984, -0.998, -18.9], [-10.553, -8.293, -18.869], [-4.177, -7.223, -18.846], [-5.359, -10.498, -18.854], [-5.756, -3.182, -18.874], [-11.717, -11.559, -18.838], [-3.122, -4.231, -18.786], [-6.818, -6.208, -18.797], [-9.467, -5.242, -18.769], [-3.454, -9.398, -17.457], [-3.876, -2.096, -17.402], [-6.527, -1.051, -17.423], [-10.215, -3.08, -17.375], [-9.73, -10.452, -17.371], [-6.128, -8.329, -17.373], [-7.236, -11.504, -17.314], [-4.654, -12.618, -17.314], [-7.554, -4.135, -17.271], [-11.339, -6.256, -17.178], [-8.716, -7.338, -17.222], [-4.973, -5.193, -17.155], [-11.683, -11.477, -15.968], [-9.117, -12.71, -15.96], [-4.223, -7.472, -15.826], [-5.3, -10.359, -15.89], [-10.638, -8.472, -15.809], [-3.072, -3.956, -15.758], [-8.402, -2.015, -15.814], [-9.411, -5.102, -15.765], [-2.025, -1.075, -15.778], [-5.71, -2.897, -15.724], [-7.968, -9.338, -15.653], [-6.82, -6.443, -15.664], [-9.008, -7.224, -13.888], [-6.848, -4.329, -13.671], [-9.118, -0.28, -13.736], [-6.763, -10.881, -13.52], [-2.178, -5.006, -13.4], [-4.75, -6.277, -13.37], [-11.252, -11.274, -13.311], [-4.346, -0.192, -13.238], [-2.124, -3.131, -11.27], [-8.984, -7.874, -11.293], [-11.273, -9.254, -11.288], [-9.043, -1.504, -11.288], [-4.542, -7.842, -11.215], [-6.801, -2.936, -11.194], [-6.749, -9.332, -11.144], [-4.41, -1.698, -11.121], [-11.238, -11.041, -9.07], [-6.755, -4.731, -9.037], [-6.75, -11.075, -8.971], [-2.24, -4.752, -8.978], [-8.986, -0.084, -8.999], [-8.999, -6.415, -8.992], [-4.498, -6.412, -8.941], [-4.499, -0.102, -8.948], [-9.004, -7.908, -6.762], [-11.243, -9.411, -6.767], [-4.494, -7.921, -6.738], [-6.754, -9.368, -6.729], [-4.512, -1.598, -6.733], [-6.766, -3.071, -6.753], [-8.996, -1.57, -6.763], [-2.241, -3.044, -6.736], [-9.002, -6.435, -4.5], [-11.252, -11.068, -4.5], [-4.501, -6.435, -4.5], [-6.751, -11.068, -4.5], [-4.501, -0.111, -4.5], [-6.751, -4.744, -4.5], [-9.002, -0.111, -4.5], [-2.25, -4.744, -4.5], [-9.002, -7.905, -2.25], [-11.252, -9.375, -2.25], [-4.501, -7.905, -2.25], [-6.751, -9.375, -2.25], [-4.501, -1.581, -2.25], [-6.751, -3.051, -2.25], [-9.002, -1.581, -2.25], [-2.25, -3.051, -2.25], [-9.002, -6.435, 0.0], [-11.252, -11.068, 0.0], [-4.501, -6.435, 0.0], [-6.751, -11.068, 0.0], [-4.501, -0.111, 0.0], [-6.751, -4.744, 0.0], [-9.002, -0.111, 0.0], [-2.25, -4.744, 0.0], [-9.002, -7.905, 2.25], [-11.252, -9.375, 2.25], [-4.501, -7.905, 2.25], [-6.751, -9.375, 2.25], [-4.501, -1.581, 2.25], [-6.751, -3.051, 2.25], [-9.002, -1.581, 2.25], [-2.25, -3.051, 2.25], [-9.002, -6.435, 4.5], [-11.252, -11.068, 4.5], [-4.501, -6.435, 4.5], [-6.751, -11.068, 4.5], [-4.501, -0.111, 4.5], [-6.751, -4.744, 4.5], [-9.002, -0.111, 4.5], [-2.25, -4.744, 4.5], [-9.0, -7.883, 6.758], [-11.248, -9.35, 6.727], [-4.509, -7.894, 6.777], [-6.762, -9.372, 6.742], [-4.502, -1.595, 6.758], [-6.735, -3.102, 6.781], [-9.008, -1.642, 6.686], [-2.274, -3.087, 6.764], [-0.046, -0.07, 8.823], [-11.25, -11.122, 8.918], [-8.97, -6.404, 8.998], [-4.493, -6.387, 9.012], [-4.485, -0.131, 9.006], [-2.235, -4.745, 9.043], [-6.782, -11.038, 9.014], [-6.734, -4.705, 9.096], [-9.065, -1.602, 11.02], [-11.202, -9.398, 11.098], [-6.803, -9.27, 11.206], [-9.054, -7.853, 11.259], [-4.457, -7.96, 11.272], [-2.28, -3.078, 11.302], [-4.489, -1.55, 11.309], [-6.772, -2.934, 11.347], [-8.848, -0.162, 13.213], [-6.692, -5.136, 13.253], [-11.038, -11.131, 13.367], [-6.546, -10.96, 13.502], [-9.228, -6.499, 13.632], [-2.5, -4.574, 13.688], [-4.346, -0.578, 13.804], [-4.066, -7.936, 13.901], [-7.853, -2.772, 14.121], [-3.499, -2.719, 15.723], [-5.87, -9.246, 15.649], [-12.151, -10.134, 15.703], [-11.051, -7.206, 15.759], [-6.881, -12.48, 15.847], [-9.887, -3.842, 15.855], [-8.455, -8.188, 15.796], [-9.492, -11.261, 15.846], [-4.637, -6.016, 15.826], [-6.052, -1.664, 15.876], [-8.748, -0.825, 15.895], [-7.261, -5.059, 15.926], [-4.976, -11.283, 17.293], [-4.01, -8.201, 17.25], [-7.637, -10.249, 17.344], [-9.222, -6.095, 17.314], [-5.343, -3.866, 17.322], [-6.5, -7.233, 17.285], [-2.781, -4.96, 17.323], [-11.415, -12.253, 17.358], [-7.963, -2.88, 17.37], [-10.272, -9.218, 17.356], [-4.215, -0.742, 17.41], [-1.66, -1.784, 17.434], [-7.273, -5.047, 18.776], [-12.151, -10.209, 18.87], [-11.07, -7.145, 18.831], [-9.894, -3.934, 18.818], [-5.786, -9.247, 18.891], [-9.51, -11.289, 18.906], [-6.849, -12.289, 18.917], [-8.743, -0.727, 18.897], [-4.654, -6.056, 18.821], [-6.135, -1.769, 18.897], [-8.4, -8.156, 18.89], [-3.525, -2.878, 18.895], [-3.909, -8.136, 20.411], [-2.77, -5.006, 20.344], [-1.647, -1.817, 20.393], [-4.981, -11.28, 20.474], [-10.261, -9.192, 20.431], [-9.174, -6.043, 20.338], [-8.026, -2.899, 20.355], [-11.398, -12.306, 20.45], [-6.505, -7.1, 20.376], [-5.436, -3.943, 20.346], [-4.257, -0.742, 20.426], [-7.646, -10.234, 20.472], [-5.756, -9.152, 21.969], [-4.638, -6.019, 21.895], [-3.55, -2.9, 21.907], [-6.888, -12.369, 21.955], [-12.123, -10.196, 21.981], [-11.008, -7.069, 21.922], [-9.916, -3.94, 21.881], [-8.778, -0.8, 21.934], [-8.38, -8.097, 21.948], [-7.288, -4.997, 21.861], [-6.17, -1.843, 21.918], [-9.513, -11.293, 21.989], [-3.857, -8.073, 23.5], [-2.778, -4.975, 23.43], [-1.665, -1.888, 23.467], [-5.017, -11.287, 23.444], [-10.254, -9.15, 23.51], [-9.122, -5.976, 23.448], [-8.075, -2.95, 23.468], [-11.402, -12.363, 23.453], [-6.479, -7.012, 23.469], [-5.453, -3.974, 23.437], [-4.273, -0.802, 23.451], [-7.654, -10.214, 23.482]]}, "structure_relaxed_in_r2scan": {"lattice_angstrom": [[-9.002, 0.0, 0.0], [-4.501, -12.648, 0.0], [2.204, 0.241, 43.877]], "species": ["Au", "Au", "Au", "Au", "Au", "Au", "Au", "Au", "Au", "Au", "Au", "Au", "Cu", "Cu", "Cu", "Cu", "Cu", "Cu", "Cu", "Cu", "Cu", "Cu", "Cu", "Cu", "Au", "Au", "Au", "Au", "Au", "Au", "Au", "Au", "Au", "Au", "Au", "Au", "Cd", "Te", "Cd", "Te", "Te", "Cd", "Te", "Cd", "Cd", "Se", "Cd", "Se", "Se", "Cd", "Cd", "Se", "Te", "Te", "Te", "Te", "Cd", "Cd", "Cd", "Cd", "Se", "Cd", "Se", "Cd", "Se", "Cd", "Se", "Cd", "Cd", "Te", "Cd", "Te", "Cd", "Te", "Cd", "Te", "Se", "Cd", "Se", "Cd", "Se", "Cd", "Se", "Cd", "Cd", "Te", "Cd", "Te", "Cd", "Te", "Cd", "Te", "Se", "Cd", "Se", "Cd", "Se", "Cd", "Se", "Cd", "Cd", "Te", "Cd", "Te", "Cd", "Te", "Cd", "Te", "Se", "Cd", "Se", "Cd", "Se", "Cd", "Se", "Cd", "Cd", "Te", "Cd", "Cd", "Cd", "Te", "Te", "Te", "Se", "Cd", "Cd", "Se", "Se", "Cd", "Se", "Cd", "Cd", "Te", "Te", "Te", "Cd", "Te", "Cd", "Cd", "Au", "Au", "Au", "Au", "Au", "Au", "Au", "Au", "Au", "Au", "Au", "Au", "Au", "Cu", "Cu", "Cu", "Cu", "Cu", "Cu", "Cu", "Cu", "Cu", "Cu", "Cu", "Cu", "Au", "Au", "Au", "Au", "Au", "Au", "Au", "Au", "Au", "Au", "Au", "Au", "Cu", "Cu", "Cu", "Cu", "Cu", "Cu", "Cu", "Cu", "Cu", "Cu", "Cu", "Cu", "Au", "Au", "Au", "Au", "Au", "Au", "Au", "Au", "Au", "Au", "Au", "Au", "Cu", "Cu", "Cu", "Cu", "Cu", "Cu", "Cu", "Cu", "Cu", "Cu", "Cu", "Cu"], "cartesian_positions_angstrom": [[-8.391, -2.094, -18.94], [-9.095, -12.61, -18.937], [-7.956, -9.388, -18.88], [-1.993, -1.003, -18.916], [-10.545, -8.282, -18.865], [-4.173, -7.209, -18.849], [-5.363, -10.499, -18.868], [-5.766, -3.198, -18.9], [-11.732, -11.584, -18.86], [-3.133, -4.258, -18.788], [-6.816, -6.177, -18.804], [-9.471, -5.251, -18.753], [-3.439, -9.426, -17.477], [-3.873, -2.126, -17.42], [-6.542, -1.06, -17.448], [-10.232, -3.098, -17.373], [-9.749, -10.493, -17.393], [-6.124, -8.318, -17.394], [-7.235, -11.504, -17.327], [-4.684, -12.61, -17.314], [-7.558, -4.115, -17.264], [-11.335, -6.247, -17.157], [-8.702, -7.328, -17.212], [-4.991, -5.184, -17.131], [-11.692, -11.51, -15.954], [-9.122, -12.736, -15.998], [-4.208, -7.499, -15.824], [-5.298, -10.353, -15.896], [-10.636, -8.493, -15.818], [-3.099, -3.963, -15.727], [-8.412, -2.007, -15.817], [-9.39, -5.097, -15.756], [-2.047, -1.096, -15.748], [-5.727, -2.88, -15.717], [-7.976, -9.356, -15.687], [-6.802, -6.473, -15.631], [-9.006, -7.262, -13.905], [-6.798, -4.345, -13.659], [-9.149, -0.298, -13.741], [-6.766, -10.866, -13.518], [-2.121, -4.989, -13.386], [-4.692, -6.272, -13.406], [-11.274, -11.318, -13.28], [-4.345, -0.213, -13.297], [-2.134, -3.117, -11.275], [-8.99, -7.865, -11.281], [-11.278, -9.26, -11.322], [-9.042, -1.506, -11.261], [-4.534, -7.831, -11.214], [-6.785, -2.914, -11.202], [-6.746, -9.311, -11.169], [-4.404, -1.674, -11.125], [-11.244, -11.028, -9.062], [-6.759, -4.723, -9.034], [-6.75, -11.058, -8.977], [-2.247, -4.749, -8.972], [-8.989, -0.079, -8.999], [-9.004, -6.416, -8.996], [-4.504, -6.413, -8.948], [-4.503, -0.088, -8.958], [-9.003, -7.902, -6.754], [-11.243, -9.395, -6.772], [-4.495, -7.915, -6.732], [-6.754, -9.359, -6.738], [-4.51, -1.589, -6.734], [-6.764, -3.059, -6.76], [-8.996, -1.566, -6.754], [-2.242, -3.032, -6.745], [-9.002, -6.435, -4.5], [-11.252, -11.068, -4.5], [-4.501, -6.435, -4.5], [-6.751, -11.068, -4.5], [-4.501, -0.111, -4.5], [-6.751, -4.744, -4.5], [-9.002, -0.111, -4.5], [-2.25, -4.744, -4.5], [-9.002, -7.905, -2.25], [-11.252, -9.375, -2.25], [-4.501, -7.905, -2.25], [-6.751, -9.375, -2.25], [-4.501, -1.581, -2.25], [-6.751, -3.051, -2.25], [-9.002, -1.581, -2.25], [-2.25, -3.051, -2.25], [-9.002, -6.435, 0.0], [-11.252, -11.068, 0.0], [-4.501, -6.435, 0.0], [-6.751, -11.068, 0.0], [-4.501, -0.111, 0.0], [-6.751, -4.744, 0.0], [-9.002, -0.111, 0.0], [-2.25, -4.744, 0.0], [-9.002, -7.905, 2.25], [-11.252, -9.375, 2.25], [-4.501, -7.905, 2.25], [-6.751, -9.375, 2.25], [-4.501, -1.581, 2.25], [-6.751, -3.051, 2.25], [-9.002, -1.581, 2.25], [-2.25, -3.051, 2.25], [-9.002, -6.435, 4.5], [-11.252, -11.068, 4.5], [-4.501, -6.435, 4.5], [-6.751, -11.068, 4.5], [-4.501, -0.111, 4.5], [-6.751, -4.744, 4.5], [-9.002, -0.111, 4.5], [-2.25, -4.744, 4.5], [-9.0, -7.877, 6.752], [-11.247, -9.338, 6.729], [-4.508, -7.891, 6.767], [-6.763, -9.357, 6.742], [-4.497, -1.587, 6.754], [-6.731, -3.081, 6.78], [-9.007, -1.636, 6.677], [-2.272, -3.077, 6.773], [-0.055, -0.053, 8.81], [-11.252, -11.11, 8.911], [-8.966, -6.394, 8.997], [-4.492, -6.398, 9.012], [-4.489, -0.126, 9.013], [-2.239, -4.74, 9.046], [-6.792, -11.022, 9.008], [-6.724, -4.699, 9.079], [-9.066, -1.589, 10.974], [-11.203, -9.382, 11.102], [-6.816, -9.27, 11.229], [-9.054, -7.835, 11.248], [-4.466, -7.96, 11.254], [-2.27, -3.056, 11.317], [-4.49, -1.545, 11.297], [-6.784, -2.93, 11.349], [-8.743, -0.202, 13.221], [-6.691, -5.135, 13.237], [-10.973, -11.111, 13.345], [-6.468, -11.03, 13.475], [-9.227, -6.509, 13.67], [-2.524, -4.552, 13.702], [-4.343, -0.613, 13.821], [-4.05, -7.961, 13.896], [-7.808, -2.765, 14.111], [-3.495, -2.71, 15.723], [-5.883, -9.257, 15.628], [-12.18, -10.159, 15.676], [-11.054, -7.227, 15.749], [-6.874, -12.477, 15.838], [-9.862, -3.796, 15.838], [-8.444, -8.185, 15.789], [-9.489, -11.275, 15.849], [-4.633, -6.024, 15.824], [-6.047, -1.651, 15.895], [-8.756, -0.859, 15.909], [-7.267, -5.078, 15.922], [-4.966, -11.29, 17.276], [-4.011, -8.219, 17.243], [-7.642, -10.236, 17.332], [-9.26, -6.056, 17.298], [-5.355, -3.885, 17.323], [-6.484, -7.249, 17.281], [-2.766, -4.945, 17.308], [-11.436, -12.23, 17.353], [-7.939, -2.905, 17.393], [-10.27, -9.238, 17.35], [-4.193, -0.747, 17.42], [-1.668, -1.776, 17.46], [-7.278, -5.086, 18.783], [-12.152, -10.202, 18.881], [-11.075, -7.148, 18.817], [-9.893, -3.931, 18.825], [-5.788, -9.269, 18.905], [-9.511, -11.3, 18.894], [-6.84, -12.252, 18.921], [-8.74, -0.72, 18.906], [-4.647, -6.054, 18.806], [-6.13, -1.754, 18.894], [-8.396, -8.138, 18.884], [-3.531, -2.897, 18.892], [-3.921, -8.133, 20.414], [-2.761, -5.018, 20.35], [-1.652, -1.812, 20.381], [-4.972, -11.277, 20.51], [-10.251, -9.193, 20.422], [-9.181, -6.046, 20.348], [-8.014, -2.902, 20.35], [-11.394, -12.296, 20.466], [-6.491, -7.111, 20.384], [-5.445, -3.944, 20.341], [-4.247, -0.74, 20.424], [-7.645, -10.219, 20.488], [-5.755, -9.141, 22.006], [-4.634, -6.018, 21.898], [-3.547, -2.9, 21.9], [-6.886, -12.374, 21.963], [-12.111, -10.171, 21.998], [-11.011, -7.088, 21.925], [-9.91, -3.928, 21.874], [-8.781, -0.819, 21.936], [-8.379, -8.089, 21.964], [-7.284, -4.998, 21.861], [-6.169, -1.844, 21.917], [-9.506, -11.283, 21.993], [-3.858, -8.059, 23.533], [-2.763, -4.978, 23.421], [-1.664, -1.897, 23.476], [-5.002, -11.292, 23.447], [-10.237, -9.143, 23.54], [-9.112, -5.968, 23.452], [-8.072, -2.968, 23.488], [-11.404, -12.364, 23.447], [-6.474, -6.994, 23.487], [-5.453, -3.969, 23.438], [-4.28, -0.807, 23.445], [-7.656, -10.21, 23.497]]}}, {"contact_face": "(110)", "contact_strains_percent": [5.2, -4.9], "area_angstrom2": 85.4, "formula": "Au43Cd39Cu39Se18Te21", "electron_barrier_eV": -0.14, "hole_barrier_eV": 1.24, "interface_energy_J_per_m2": 0.81, "k_mesh": [4, 2, 1], "largest_force_eV_per_angstrom": 0.054, "relaxation_settled": true, "thickest_mixed_layer_angstrom": 0.0, "contact_atoms": 82, "contact_atoms_over_3.6_angstrom_from_the_semiconductors": 60, "structure_from_the_learned_potential": {"lattice_angstrom": [[4.501, 6.324, 0.0], [-9.002, 6.324, 0.0], [1.482, 2.129, 43.656]], "species": ["Cu", "Cu", "Au", "Au", "Au", "Au", "Cu", "Au", "Au", "Cu", "Cu", "Cu", "Cu", "Cu", "Cu", "Cu", "Au", "Au", "Au", "Au", "Au", "Au", "Au", "Cd", "Te", "Te", "Cd", "Cd", "Te", "Se", "Cd", "Se", "Cd", "Se", "Cd", "Cd", "Te", "Te", "Te", "Cd", "Cd", "Se", "Cd", "Se", "Cd", "Se", "Cd", "Cd", "Te", "Cd", "Te", "Cd", "Te", "Se", "Cd", "Se", "Cd", "Se", "Cd", "Cd", "Te", "Cd", "Te", "Cd", "Te", "Se", "Cd", "Se", "Cd", "Se", "Cd", "Cd", "Te", "Cd", "Te", "Cd", "Te", "Se", "Cd", "Se", "Cd", "Se", "Cd", "Cd", "Cd", "Te", "Te", "Cd", "Te", "Se", "Cd", "Se", "Cd", "Cd", "Se", "Te", "Cd", "Cd", "Te", "Te", "Cd", "Au", "Au", "Au", "Au", "Au", "Cu", "Au", "Cu", "Cu", "Cu", "Cu", "Au", "Cu", "Au", "Au", "Au", "Au", "Au", "Cu", "Cu", "Cu", "Cu", "Cu", "Au", "Au", "Au", "Au", "Au", "Au", "Cu", "Cu", "Cu", "Cu", "Cu", "Cu", "Au", "Au", "Au", "Au", "Au", "Au", "Cu", "Cu", "Cu", "Cu", "Cu", "Cu", "Au", "Au", "Au", "Au", "Au", "Au", "Cu", "Cu", "Cu", "Cu", "Cu", "Cu"], "cartesian_positions_angstrom": [[-0.998, 3.864, -17.789], [-7.019, 8.108, -17.768], [-1.339, 6.468, -17.803], [1.588, 4.415, -17.793], [-4.358, 8.632, -17.75], [-6.666, 5.447, -17.746], [1.249, 7.019, -17.745], [-3.565, 3.291, -17.764], [-0.646, 1.278, -17.77], [-3.996, 5.945, -17.666], [-1.719, 9.132, -17.682], [-4.772, 11.258, -17.662], [-2.867, 7.437, -15.906], [-8.155, 6.649, -15.868], [-5.989, 9.625, -15.801], [-2.176, 2.222, -15.775], [2.72, 5.872, -15.702], [-5.473, 7.072, -15.676], [0.303, 3.106, -15.633], [-5.011, 4.351, -15.591], [-0.229, 7.864, -15.645], [-2.18, 4.838, -15.585], [-3.426, 10.342, -15.529], [0.063, 5.436, -14.065], [-7.121, 8.114, -13.696], [-2.257, 8.617, -13.662], [-3.847, 6.014, -13.598], [-4.56, 12.074, -13.492], [1.999, 7.61, -13.401], [-0.082, 4.72, -11.376], [-2.272, 3.224, -11.248], [-4.388, 4.889, -11.236], [2.16, 3.285, -11.206], [-4.552, 11.022, -11.096], [-2.161, 9.815, -11.087], [-0.004, 6.135, -9.076], [-2.165, 7.954, -9.015], [-6.761, 7.883, -9.015], [2.2, 7.886, -8.996], [-4.43, 6.315, -8.944], [4.46, 6.253, -8.893], [-4.486, 4.77, -6.76], [-2.222, 9.605, -6.726], [-4.505, 11.034, -6.723], [2.228, 3.257, -6.748], [-0.013, 4.739, -6.778], [-2.257, 3.264, -6.742], [-4.501, 6.213, -4.5], [-2.25, 7.905, -4.5], [-4.501, 12.537, -4.5], [-6.751, 7.905, -4.5], [0.0, 6.213, -4.5], [2.25, 7.905, -4.5], [-4.501, 4.744, -2.25], [-2.25, 9.598, -2.25], [-4.501, 11.068, -2.25], [2.25, 3.273, -2.25], [0.0, 4.744, -2.25], [-2.25, 3.273, -2.25], [-4.501, 6.213, 0.0], [-2.25, 7.905, 0.0], [-4.501, 12.537, 0.0], [-6.751, 7.905, 0.0], [0.0, 6.213, 0.0], [2.25, 7.905, 0.0], [-4.501, 4.744, 2.25], [-2.25, 9.598, 2.25], [-4.501, 11.068, 2.25], [2.25, 3.273, 2.25], [0.0, 4.744, 2.25], [-2.25, 3.273, 2.25], [-4.501, 6.213, 4.5], [-2.25, 7.905, 4.5], [-4.501, 12.537, 4.5], [-6.751, 7.905, 4.5], [0.0, 6.213, 4.5], [2.25, 7.905, 4.5], [-4.499, 4.7, 6.716], [-2.275, 9.582, 6.748], [-4.518, 11.062, 6.773], [2.247, 3.256, 6.749], [0.018, 4.765, 6.754], [-2.217, 3.271, 6.739], [0.058, 6.346, 8.907], [-4.526, 6.226, 8.895], [-6.794, 7.853, 8.982], [-2.273, 7.901, 9.022], [-4.518, 12.45, 9.072], [-2.165, 1.636, 9.043], [-4.527, 4.692, 11.107], [-2.14, 3.45, 11.15], [0.135, 4.869, 11.157], [-2.342, 9.661, 11.195], [2.245, 3.196, 11.223], [-4.598, 11.055, 11.375], [-7.06, 7.616, 13.396], [-4.602, 5.914, 13.426], [0.522, 5.698, 13.639], [-2.589, 8.153, 13.676], [-2.012, 2.834, 13.931], [-4.55, 11.828, 14.078], [-3.676, 4.188, 15.558], [-4.262, 9.494, 15.613], [2.23, 4.815, 15.604], [-0.945, 6.965, 15.613], [-0.221, 1.612, 15.707], [1.634, 7.412, 15.705], [-6.197, 5.841, 15.74], [-0.62, 4.324, 15.743], [-6.671, 8.505, 15.782], [-1.614, 9.542, 15.818], [-3.635, 6.811, 15.862], [0.146, 8.63, 17.678], [0.492, 5.965, 17.591], [0.873, 3.348, 17.721], [-2.153, 5.442, 17.702], [-2.949, 10.75, 17.792], [3.124, 6.493, 17.77], [-5.153, 7.623, 17.79], [-7.757, 7.036, 17.744], [-1.753, 2.818, 17.704], [-5.537, 10.202, 17.794], [-2.513, 8.107, 17.79], [-4.805, 4.956, 17.785], [-6.274, 6.0, 19.814], [-4.015, 9.162, 19.832], [-0.252, 1.779, 19.79], [1.952, 4.952, 19.768], [-3.274, 3.887, 19.751], [-0.986, 7.032, 19.75], [-4.404, 11.791, 19.814], [-6.644, 8.638, 19.824], [1.613, 7.59, 19.754], [-0.654, 4.403, 19.736], [-1.388, 9.672, 19.77], [-3.633, 6.527, 19.772], [-2.882, 10.736, 21.853], [-5.134, 7.567, 21.852], [3.102, 6.53, 21.811], [0.852, 3.371, 21.818], [0.102, 8.632, 21.802], [-2.146, 5.476, 21.798], [-5.518, 10.213, 21.837], [-7.766, 7.052, 21.846], [0.474, 6.003, 21.81], [-1.773, 2.839, 21.802], [-2.508, 8.099, 21.817], [-4.764, 4.94, 21.817], [-4.002, 9.143, 23.883], [-6.268, 5.996, 23.889], [1.981, 4.952, 23.836], [-0.256, 1.783, 23.859], [-1.034, 7.054, 23.858], [-3.273, 3.897, 23.834], [-6.641, 8.64, 23.881], [-4.392, 11.789, 23.862], [-0.654, 4.415, 23.827], [1.607, 7.588, 23.83], [-3.639, 6.516, 23.913], [-1.387, 9.687, 23.88]]}, "structure_relaxed_in_r2scan": {"lattice_angstrom": [[4.501, 6.324, 0.0], [-9.002, 6.324, 0.0], [1.484, 2.123, 43.625]], "species": ["Cu", "Cu", "Au", "Au", "Au", "Au", "Cu", "Au", "Au", "Cu", "Cu", "Cu", "Cu", "Cu", "Cu", "Cu", "Au", "Au", "Au", "Au", "Au", "Au", "Au", "Cd", "Te", "Te", "Cd", "Cd", "Te", "Se", "Cd", "Se", "Cd", "Se", "Cd", "Cd", "Te", "Te", "Te", "Cd", "Cd", "Se", "Cd", "Se", "Cd", "Se", "Cd", "Cd", "Te", "Cd", "Te", "Cd", "Te", "Se", "Cd", "Se", "Cd", "Se", "Cd", "Cd", "Te", "Cd", "Te", "Cd", "Te", "Se", "Cd", "Se", "Cd", "Se", "Cd", "Cd", "Te", "Cd", "Te", "Cd", "Te", "Se", "Cd", "Se", "Cd", "Se", "Cd", "Cd", "Cd", "Te", "Te", "Cd", "Te", "Se", "Cd", "Se", "Cd", "Cd", "Se", "Te", "Cd", "Cd", "Te", "Te", "Cd", "Au", "Au", "Au", "Au", "Au", "Cu", "Au", "Cu", "Cu", "Cu", "Cu", "Au", "Cu", "Au", "Au", "Au", "Au", "Au", "Cu", "Cu", "Cu", "Cu", "Cu", "Au", "Au", "Au", "Au", "Au", "Au", "Cu", "Cu", "Cu", "Cu", "Cu", "Cu", "Au", "Au", "Au", "Au", "Au", "Au", "Cu", "Cu", "Cu", "Cu", "Cu", "Cu", "Au", "Au", "Au", "Au", "Au", "Au", "Cu", "Cu", "Cu", "Cu", "Cu", "Cu"], "cartesian_positions_angstrom": [[-0.987, 3.874, -17.814], [-7.015, 8.116, -17.724], [-1.34, 6.488, -17.78], [1.599, 4.426, -17.775], [-4.348, 8.635, -17.732], [-6.656, 5.451, -17.74], [1.255, 7.027, -17.706], [-3.558, 3.304, -17.751], [-0.64, 1.291, -17.758], [-3.993, 5.96, -17.686], [-1.718, 9.145, -17.654], [-4.761, 11.255, -17.684], [-2.878, 7.436, -15.895], [-8.141, 6.626, -15.874], [-5.994, 9.624, -15.765], [-2.179, 2.202, -15.747], [2.779, 5.858, -15.711], [-5.474, 7.076, -15.663], [0.304, 3.097, -15.638], [-5.018, 4.374, -15.584], [-0.248, 7.906, -15.634], [-2.18, 4.82, -15.599], [-3.438, 10.331, -15.522], [0.03, 5.403, -14.081], [-7.143, 8.113, -13.679], [-2.256, 8.606, -13.655], [-3.819, 6.007, -13.608], [-4.523, 12.027, -13.501], [1.955, 7.513, -13.403], [-0.105, 4.705, -11.331], [-2.287, 3.196, -11.302], [-4.372, 4.898, -11.222], [2.157, 3.308, -11.238], [-4.548, 11.022, -11.066], [-2.146, 9.836, -11.116], [-0.017, 6.124, -9.072], [-2.164, 7.969, -9.014], [-6.755, 7.893, -9.018], [2.194, 7.883, -9.003], [-4.425, 6.314, -8.951], [4.465, 6.256, -8.899], [-4.482, 4.774, -6.75], [-2.222, 9.615, -6.742], [-4.504, 11.042, -6.711], [2.232, 3.263, -6.767], [-0.013, 4.737, -6.758], [-2.259, 3.264, -6.765], [-4.501, 6.213, -4.5], [-2.25, 7.905, -4.5], [-4.501, 12.537, -4.5], [-6.751, 7.905, -4.5], [0.0, 6.213, -4.5], [2.25, 7.905, -4.5], [-4.501, 4.744, -2.25], [-2.25, 9.598, -2.25], [-4.501, 11.068, -2.25], [2.25, 3.273, -2.25], [0.0, 4.744, -2.25], [-2.25, 3.273, -2.25], [-4.501, 6.213, 0.0], [-2.25, 7.905, 0.0], [-4.501, 12.537, 0.0], [-6.751, 7.905, 0.0], [0.0, 6.213, 0.0], [2.25, 7.905, 0.0], [-4.501, 4.744, 2.25], [-2.25, 9.598, 2.25], [-4.501, 11.068, 2.25], [2.25, 3.273, 2.25], [0.0, 4.744, 2.25], [-2.25, 3.273, 2.25], [-4.501, 6.213, 4.5], [-2.25, 7.905, 4.5], [-4.501, 12.537, 4.5], [-6.751, 7.905, 4.5], [0.0, 6.213, 4.5], [2.25, 7.905, 4.5], [-4.5, 4.708, 6.706], [-2.274, 9.589, 6.764], [-4.521, 11.061, 6.757], [2.242, 3.258, 6.768], [0.018, 4.769, 6.745], [-2.22, 3.283, 6.752], [0.059, 6.337, 8.918], [-4.525, 6.232, 8.898], [-6.803, 7.854, 8.988], [-2.269, 7.91, 9.024], [-4.528, 12.44, 9.073], [-2.171, 1.646, 9.04], [-4.541, 4.704, 11.085], [-2.163, 3.463, 11.175], [0.127, 4.859, 11.147], [-2.353, 9.675, 11.23], [2.223, 3.165, 11.282], [-4.63, 11.04, 11.339], [-7.117, 7.537, 13.405], [-4.6, 5.88, 13.45], [0.509, 5.713, 13.631], [-2.61, 8.136, 13.66], [-2.059, 2.822, 13.941], [-4.608, 11.806, 14.097], [-3.697, 4.202, 15.563], [-4.276, 9.486, 15.622], [2.2, 4.787, 15.615], [-0.956, 6.956, 15.616], [-0.234, 1.626, 15.706], [1.628, 7.384, 15.695], [-6.15, 5.821, 15.773], [-0.617, 4.324, 15.75], [-6.677, 8.479, 15.776], [-1.628, 9.531, 15.775], [-3.631, 6.807, 15.868], [0.16, 8.626, 17.659], [0.487, 5.965, 17.61], [0.869, 3.349, 17.72], [-2.151, 5.437, 17.704], [-2.94, 10.744, 17.78], [3.115, 6.508, 17.766], [-5.153, 7.631, 17.793], [-7.758, 7.031, 17.726], [-1.752, 2.818, 17.703], [-5.541, 10.207, 17.81], [-2.495, 8.108, 17.76], [-4.795, 4.955, 17.827], [-6.287, 6.012, 19.811], [-3.994, 9.16, 19.831], [-0.237, 1.78, 19.787], [1.952, 4.965, 19.764], [-3.264, 3.882, 19.747], [-0.993, 7.044, 19.746], [-4.4, 11.786, 19.798], [-6.633, 8.65, 19.824], [1.617, 7.594, 19.756], [-0.65, 4.406, 19.738], [-1.381, 9.68, 19.762], [-3.64, 6.522, 19.769], [-2.883, 10.747, 21.844], [-5.131, 7.571, 21.843], [3.112, 6.537, 21.8], [0.865, 3.381, 21.809], [0.106, 8.636, 21.792], [-2.146, 5.482, 21.794], [-5.514, 10.214, 21.826], [-7.761, 7.06, 21.855], [0.479, 6.007, 21.797], [-1.768, 2.844, 21.783], [-2.503, 8.107, 21.803], [-4.759, 4.942, 21.808], [-4.013, 9.158, 23.868], [-6.246, 5.983, 23.877], [2.015, 4.951, 23.818], [-0.265, 1.807, 23.847], [-1.035, 7.068, 23.84], [-3.262, 3.893, 23.829], [-6.642, 8.636, 23.86], [-4.374, 11.807, 23.855], [-0.639, 4.431, 23.799], [1.611, 7.584, 23.82], [-3.634, 6.519, 23.893], [-1.386, 9.684, 23.852]]}}], "notes_on_the_results": {"notes": ["at electron barriers under 0.14 eV the Fermi level is inside r²SCAN's own conduction band, whose electrons may hold the barrier up", "the search could add or remove atoms at the chemical potentials given, as if from a reservoir, and the interface energy includes what that gained; had the two crystals been their only source, with pure elements left over or the alloy's proportions shifted, the same cells would give 0.81 J/m², or less if those elements reacted in turn"]}, "run_times": ["structure search with the learned potential PET-MAD, 6 runs (160 to 215 atoms): 600 to 1,587 s each on 16 vCPUs (AMD EPYC).", "r²SCAN relaxation in our DFT code, 3 runs (168 to 213 atoms): 178 to 435 s each on 60 vCPUs (AMD EPYC, Intel Xeon).", "r²SCAN single point in our DFT code (168 atoms): 560 s on 60 vCPUs (AMD EPYC).", "r²SCAN single point in our DFT code, 3 runs (160 to 213 atoms): 151 to 397 s each on 60 vCPUs (AMD EPYC, Intel Xeon).", "r²SCAN relaxation in our DFT code (160 atoms): 432 s on 16 vCPUs (Intel Xeon)."]}